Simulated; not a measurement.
{"formula": "KFe2PdBr8", "space_group": "Cm", "property": "refractive index and optical absorption", "method": {"name": "r²SCAN+U+rVV10 by independent particles, moved to HSE06's gap, without excitons, local fields, phonons or spin–orbit coupling", "program": "dft", "known_error": "We have no test on magnets, and in our tests on 54 other crystals with direct gaps over 1.2 eV, it missed the refractive index measured below the gap by 3% on average."}, "notes": ["In a magnet one shift for all transitions is crude, and those within an ion's own shell, which colour many such crystals, are missing.", "The onsets share the error of HSE06's gap. In our tests on 44 magnetic insulators of 3d metals, HSE06 missed the measured gap, mostly an edge of absorption, by 0.7 eV on average, and was usually too wide.", "Coordinates of k are in the reciprocal axes of the conventional cell.", "The remaining notes are on the crystal's structure and ground state.", "r²SCAN+U+rVV10 can choose the wrong magnetic order, or give one to a crystal that really has none.", "With a U, an order of the d orbitals can distort a crystal far more than it really does."], "caution": "The crystal's structure or ground state is in some doubt; see the notes after the results.", "values": {"refractive_index_at_long_wavelengths": 2.19, "electronic_permittivity": 4.81, "refractive_index_at_589_nm": 2.19, "refractive_index_at_589_nm_by_polarisation": {"at 6° from a": 2.09, "along b": 2.16, "nearly perpendicular to the ab plane": 2.32}, "birefringence_at_long_wavelengths": 0.052, "birefringence_at_589_nm": 0.222, "abbe_number": null, "onset_of_direct_absorption_at_1_per_μm_eV": 1.45, "onset_above_band_gap_eV": 0.04, "onset_of_direct_absorption_at_10_per_μm_eV": 1.79, "direct_absorption_at_589_nm_per_μm": 12, "efficiency_of_an_ideal_solar_cell_0.5_μm_thick_by_direct_absorption_percent": 30.9}, "structure": {"cell": {"a": 10.621, "b": 7.455, "c": 9.216, "beta": 96.94}, "sites": [["K", "2a", 0, 0, 0], ["Fe", "2a", 0.3631, 0, 0.7228], ["Fe", "2a", 0.6059, 0, 0.292], ["Pd", "2a", 0.9935, 0, 0.508], ["Br", "2a", 0.2339, 0, 0.4867], ["Br", "2a", 0.3079, 0, 0.9666], ["Br", "2a", 0.6863, 0, 0.0676], ["Br", "2a", 0.7474, 0, 0.5093], ["Br", "4b", 0.0185, 0.2462, 0.7117], ["Br", "4b", 0.4679, 0.2524, 0.2975]], "relaxed_in": "r²SCAN+U+rVV10 (U = 2.5 eV on Fe)", "starting_structure": "a calculated one from the Alexandria database"}, "ground_state": {"method": "r²SCAN+U+rVV10", "program": "dft", "energy_above_hull_meV_per_atom": 96, "magnetic_order": "ferrimagnetic"}, "notes_on_the_results": {"notes": ["Every transition is moved up by 0.65 eV, which makes the least direct gap 1.42 eV, as in HSE06. That is also its band gap, to within 0.02 eV.", "The transition across r²SCAN+U+rVV10's least direct gap, at a point near k = (0, 0.6, 0.5), is weak: its Kane energy 2|p|²/m is 0.05 eV, as a mean over polarisations. The first transition at that point whose mean Kane energy is 1 eV or more lies 2.65 eV higher.", "Some polarisation reaches 1 per μm at 1.43 eV, and at 1.77 eV all of them do, a spread of 0.34 eV. The first polarisation lies at 8° from a and the last along c, 77° apart.", "Up to 8 eV, the mean ε₂, smoothed by 0.1 eV, has peaks of 2.6 at 2.1 eV, 3.4 at 3.7 eV and 1.5 at 5.2 eV.", "Light of 589 nm lies above the direct gap, so the index there is the real part of a complex one, which we haven't tested and which can change fast with the wavelength. The mean index doesn't rise from 656 nm to 486, where it is 2.43 and 2.23, so it has no Abbe number.", "Sunlight (AM1.5G) offers 32.7 mA/cm² above the band gap of 1.41 eV, of which a film 500 nm thick on a mirror, with no reflection at its front, absorbs 30.3. With only the radiative loss of a perfect absorber with that gap, a film's efficiency would be 30.9%.", "The remaining notes are on the crystal's structure and ground state.", "The crystal's relaxation began in space group C2/m with 12 atoms in the primitive cell, and didn't keep that symmetry.", "The crystal has moments on Pd, which has no U, and in our tests on such compounds the gap in r²SCAN+U+rVV10 was typically a third of HSE06's."]}, "run_times": {"this_property": ["HSE06 single point with band energies (12 atoms, 24 k-points, bands at 5 k-points, spin-polarised): 2.9 min on 16 vCPUs (Intel Xeon).", "r²SCAN+U+rVV10 single point with independent-particle optics (12 atoms, 120 k-points, 60-point k-mesh for the optics, 140 bands, k·p interpolation between the k-points, spin-polarised): 2.3 min on 16 vCPUs (Intel Xeon).", "r²SCAN+U+rVV10 single point with independent-particle optics (12 atoms, 120 k-points, 1 k-point for the optics, 35 empty bands, spin-polarised): 74 s on 16 vCPUs (AMD EPYC).", "Together these used 1.7 vCPU-hours."]}}